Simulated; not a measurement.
{"formula": "LuVO4", "space_group": "I4_1/a", "property": "vacancy", "of": {"defect": "V vacancy", "charge": 0}, "method": {"name": "r²SCAN supercell, relaxed in a fixed cell", "program": "dft", "known_error": "In 25 pure metals the vacancy's energy was 0.3 eV from the measured one on average and up to 1.1 eV off, and five vacancies other than O's in compounds with a gap were 0.2 to 1.1 eV too low; no alloy or metallic compound was checked, and of magnetic compounds only two oxides, whose O vacancies were 0.3 and 0.9 eV too high."}, "notes": ["It is in a supercell of 108 atoms that repeats every 11.0 Å.", "In the compound the chemical potential of V is at most its element's, and wherever it is lower, the vacancy costs less by as much.", "Only the neutral defect was calculated, though in a crystal with a gap a charged one may cost less.", "The remaining notes are on the crystal's structure and ground state.", "A real form can lie above another if it is made at high pressure or temperature. DFT can also misrank two forms, as r²SCAN puts rutile above anatase, and hcp Co above bcc.", "In our tests on thirteen oxides of pentavalent V, the gap in r²SCAN was from 13% narrower than the measured one to 30% wider, and more often wider."], "values": {"formation_energy_with_its_atom_put_in_its_element_eV": 13.42, "the_same_with_no_atom_moved_eV": 16.75, "element_as": "bcc V (space group Im-3m)", "change_of_net_moment_muB": 1.0}, "structure": {"origin_choice": 2, "cell": {"a": 4.97, "c": 10.992}, "sites": [["Lu", "4a", 0, 0.25, 0.125], ["V", "4b", 0, 0.25, 0.625], ["O", "16f", 0.1502, 0.006, 0.2938]], "relaxed_in": "r²SCAN", "starting_structure": "a calculated one from the Materials Project"}, "ground_state": {"method": "r²SCAN", "program": "dft", "energy_above_hull_meV_per_atom": 21, "magnetic_order": "none"}, "notes_on_the_results": {"notes": ["Relaxing moves the nearest atoms: 4 O by between 1.31 Å inwards and 0.32 Å outwards. That counts only the distance from the site, and the whole move is up to 1.93 Å. The distances that shorten by 0.4 Å or more, to under 3.6 Å, are 1 O–O from 2.74 to 1.36 Å, 1 O–V from 2.84 to 2.26 Å, 1 O–O from 2.95 to 1.38 Å, 1 Lu–O from 4.23 to 3.22 Å, 1 Lu–O from 5.04 to 3.36 Å, 1 Lu–O from 4.26 to 3.41 Å and 4 more, which may include new bonds.", "The crystal's gap in r²SCAN is 2.94 eV, and the vacancy leaves 2.0 electrons in it, about 0.4 eV above the valence band, and 2.0 electrons in it, about 0.9 eV above the valence band, and 1.0 empty states in it, about 2.0 eV above the valence band. Further filled levels lie up to about 0.2 eV above the valence band.", "A learned potential (PET-OMat) gave DFT its first guess. It also pushed the atoms around this vacancy to look for other minima, and the lowest that it reached in that way led DFT to the form that counts. Such a search can miss a still lower one. Four further starting structures for DFT had a new bond or two between the vacancy's anions. Those gave no clearly lower form. Also relaxed: the same site from a starting structure with bonded anions, 0.33 eV higher (its largest move is O's 1.63 Å, its shortest new contact is O–O at 1.35 Å and its highest filled level lies about 0.9 eV above the valence band); the same site from a starting structure with bonded anions, 1.52 eV higher (its largest move is O's 1.22 Å, its shortest new contact is O–O at 1.22 Å and its highest filled level lies about 1.7 eV above the valence band); the same site from the undistorted crystal, 2.92 eV higher (its largest move is O's 0.21 Å); the same site from a starting structure with bonded anions, 2.97 eV higher.", "The remaining notes are on the crystal's structure and ground state.", "The crystal lies 21 meV per atom above another structure of this formula, a measured one (COD 9013518) in space group I4_1/amd."]}, "run_times": {"this_property": ["The learned potential PET-OMat, relaxations of a supercell with a vacancy (107 atoms, 1 defect position): 2.4 min on 16 vCPUs (AMD EPYC).", "r²SCAN relaxation in a fixed cell, 13 runs (4 k-points): from 52 s (108 atoms, 5 steps) to 2.6 min (107 atoms, spin-polarised, 12 steps) on 16 vCPUs (AMD EPYC), summing to 22 min.", "r²SCAN single point, 14 runs (107 atoms, spin-polarised): from 48 s (4 k-points) to 5.8 min (3×3×3 k-mesh) on 16 vCPUs (AMD EPYC), summing to 19 min.", "r²SCAN single point, 2 runs (12 atoms): 6 s (36 k-points) and 11 s (243 k-points) on 4 vCPUs (AMD EPYC).", "Together these used 12 vCPU-hours.", "Its runs, timed or not, include those on the perfect crystal, but not any shared ones behind its element's energy."]}}